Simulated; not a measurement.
{"formula": "CaGa2P2", "space_group": "P6_3/mmc", "property": "point defect", "of": {"defect": "interstitial H"}, "method": {"name": "r²SCAN supercell at one k-point, searched from several starting structures in PBEsol, corrected for its size, and set against HSE06's band edges", "program": "VASP 6.6.1, with our DFT code for the band edges and the permittivity, and pydefect 0.10.1 for the correction", "known_error": "Hydrogen's levels were 0.07 eV from measured ones on average in eight semiconductors; formation energies were 0.5 eV off for Schottky and Frenkel pairs, nearly all in halides, and a like calculation of neutral oxygen vacancies was 0.8 eV off."}, "notes": ["Charges from +1 to −1 were calculated, in a supercell of 70 atoms whose images lie 10.2 Å apart. There, at one mean-value k-point, away from Γ, VASP relaxed twelve defect structures with PBEsol, and then, with r²SCAN, the best at each charge that the defect held. A relaxation stops, often at its first step in the second functional, once it is predicted to gain under 4 meV more in the first or 8 meV in the second, and that gain is counted. One that runs out of steps may have up to 50 meV left. The size correction (after Kumagai and Oba) uses a static permittivity of 15.1 to 18.1 by axis.", "H₂ is taken as no richer than at 1000 K and 1 bar, and all else is at 0 K.", "Only its likeliest places were calculated, so a lower one may have been missed. Only the nearest neighbours are listed, so longer bonds may be left out."], "caution": "The crystal's structure or ground state is in some doubt; see the notes after the results.", "values": {"host_band_gap_eV": 0.76, "stable_charges": [0, -1], "transition_levels": [{"charges": "0/-1", "above_valence_band_eV": 0.01, "below_conduction_band_eV": 0.75, "kind": "shallow acceptor"}], "formation_energy_with_fermi_level_at_valence_band_top_eV": {"+1": 1.9, "0": 1.79, "-1": 1.8}, "formation_energy_with_fermi_level_in_mid_gap_eV": 1.42, "growth_for_these_energies": {"favours_the_defect": "most", "chemical_potentials_from_elements_at_0_K_eV": {"H": -0.71}, "in_equilibrium_with": ["H₂ gas at 1000 K and 1 bar"]}}, "structure": {"cell": {"a": 3.84, "c": 16.398}, "sites": [["Ca", "2a", 0, 0, 0], ["Ga", "4f", "1/3", "2/3", 0.1754], ["P", "4f", "1/3", "2/3", 0.6155]], "relaxed_in": "r²SCAN", "starting_structure": "a calculated one from the Materials Project"}, "ground_state": {"method": "r²SCAN", "program": "our DFT code", "energy_above_hull_meV_per_atom": 0, "magnetic_order": "none"}, "notes_on_the_results": {"notes": ["Aligned by the mean electrostatic potential, HSE06's valence-band top lies 0.16 eV below r²SCAN's, and its conduction-band bottom 0.15 eV above r²SCAN's, whose gap is 0.45 eV with the supercell's settings. Unless it is said below, a deep level stays put while those edges move, so its depth changes by that edge's shift.", "The level (0/−1) is shallow: no deeper state of its hole was found by a search that began in PBEsol, and a hydrogen-like model with a calculated band mass of 0.2 free-electron masses binds it by roughly 0.01 eV. No positive state was found to be stable in the gap (though the crossing (+1/−1) lies only 0.05 eV inside the valence band).", "At a charge of −1, it has 3 Ca at 2.12 Å and 1 Ga at 2.24 Å.", "At a charge of +1 it or the atoms near it can rearrange, but the best such structure that was found misses being stable by 0.11 eV where it comes nearest: it has 1 P at 1.48 Å.", "In r²SCAN the lowest state at a charge of −1 came from the proton's own structure, and lies 0.21 eV below the best from the other starting structures.", "The remaining notes are on the crystal's structure and ground state.", "In r²SCAN, a gap as narrow as this crystal's is often half the real one, or less."]}, "run_times": {"this_property": ["Our DFT code, r²SCAN single point (10 atoms, 72 k-points): 7 s on 4 vCPUs (Intel Xeon Platinum 8488C).", "Our DFT code, HSE06 single point with band energies (10 atoms, 98 k-points, bands at 1 k-point): 38 s on 16 vCPUs (Intel Xeon).", "Our DFT code, r²SCAN single point with band energies (10 atoms, 128 k-points, bands at 4 k-points): 11 s on 4 vCPUs (Intel Xeon Platinum 8259CL).", "Our DFT code, r²SCAN DFPT Γ-point phonons, permittivity and Born charges with their ground state (10 atoms, 128 k-points, 784-point k-mesh for the density and further k-points of its own for the field's response): 45 s on 16 vCPUs (AMD EPYC).", "pydefect, finite-size charge corrections, 13 runs: 2 to 3 s each on 4 vCPUs, summing to 29 s.", "Its runs, timed or not, include those on the perfect crystal, and any on an element, but not those behind its hull of competing phases."]}}